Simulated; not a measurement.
{"formula": "KEuPSe4", "space_group": "P2_1/m", "property": "relaxed structure and ground state", "method": {"name": "r²SCAN", "program": "dft", "in_general": "The crystal is relaxed with density functional theory in a plane-wave PAW code, using r²SCAN, a meta-GGA functional, with spin. DFT starts from a learned potential's guess (PET-MAD or PET-OMat) where that lies near the starting structure, and from the starting structure too where the guess goes far. A few collinear magnetic orders are tried wherever a moment survives, and the relaxation keeps the starting symmetry unless such an order lowers it. All this is at 0 K, for perfectly ordered crystals, without zero-point energy, spin–orbit coupling, a Hubbard U or long-range dispersion forces.", "caveats": ["r²SCAN can make the volume of a compound of divalent Eu 5% too small. It also binds trivalent Eu too weakly, by about 0.6 eV for each Eu atom beyond its usual error, in our test against measurement."]}, "notes": ["r²SCAN can make the volume of a compound of divalent Eu 5% too small. It also binds trivalent Eu too weakly, by about 0.6 eV for each Eu atom beyond its usual error, in our test against measurement."], "caution": "Some of these results are doubtful; see the notes after them.", "values": {"volume_Å3_per_atom": 29.63, "density_g_per_cm3": 4.31, "formation_energy_eV_per_atom": -1.159, "cohesive_energy_eV_per_atom": 3.52, "band_gap_eV": 0.11, "least_direct_gap_eV": 0.21, "magnetic_order": "ferromagnetic", "net_spin_moment_μB_per_formula_unit": 7.0, "largest_atomic_spin_moment_μB": 6.85}, "structure": {"cell": {"a": 6.891, "b": 6.961, "c": 9.059, "beta": 107.33}, "sites": [["K", "2e", 0.2362, 0.25, 0.4349], ["Eu", "2e", 0.2696, 0.25, 0.9506], ["P", "2e", 0.7051, 0.25, 0.8088], ["Se", "2e", 0.88, 0.25, 0.0571], ["Se", "2e", 0.9023, 0.25, 0.657], ["Se", "4f", 0.4995, 0.502, 0.7638]], "relaxed_in": "r²SCAN", "starting_structure": "a measured one from the Crystallography Open Database", "before_relaxation": {"space_group": "P2_1/m", "cell": {"a": 6.847, "b": 6.952, "c": 9.044, "beta": 107.68}, "sites": [["K", "2e", 0.2265, 0.25, 0.4305], ["Eu", "2e", 0.2713, 0.25, 0.9525], ["P", "2e", 0.6985, 0.25, 0.8037], ["Se", "2e", 0.8702, 0.25, 0.0529], ["Se", "2e", 0.9007, 0.25, 0.655], ["Se", "4f", 0.4951, 0.5018, 0.7558]]}}, "measured": ["Measured at 173 K: a = 6.847 Å, b = 6.952 Å, c = 9.044 Å and β = 107.68° (Aitken et al., Inorganic Chemistry, 2000; COD 4320829). The relaxed volume is 1.1% larger. In the measured cell, the relaxed fractional coordinates put every atom within 0.07 Å of its measured place."], "notes_on_the_results": {"notes": ["Relaxed KEuPSe₄: space group P2_1/m, 14 atoms in the primitive cell, 29.63 Å³ per atom, 4.31 g/cm³", "Neighbours: K has 8 Se at 3.39 to 3.64 Å. Eu has 8 Se (6 at 3.08 to 3.17 and 2 at 3.63 Å) [1 more Se at 4.03 Å]. P has 4 Se (1 at 2.20, 1 at 2.21 and 2 at 2.22 Å). Se1 has 1 P at 2.21 Å, 3 Eu (1 at 3.11 and 2 at 3.63 Å) and 1 K at 3.57 Å. Se2 has 1 P at 2.20 Å, 1 Eu at 3.08 Å and 3 K (1 at 3.48 and 2 at 3.64 Å). Se3 has 1 P at 2.22 Å, 2 Eu at 3.12 and 3.17 Å and 2 K at 3.39 and 3.47 Å. The shortest Eu–P distance is 3.60 Å and K–P 3.92 Å.", "DFT ends in this structure both from the starting structure and from a learned potential's guess.", "Formation energy: −1.159 eV per atom, from bcc K (space group Im-3m), distorted bcc Eu (space group Cmme, antiferromagnetic in r²SCAN), black P (space group Cmce; measured enthalpies usually start from red P or else from white P, which lies higher) and trigonal Se (space group P3_121).", "Magnetism: undecided, since the lowest states are too close to rank with confidence. One has opposed spins and no net moment, and the results here are for another, which is ferromagnetic, with a net moment of 7.00 μB per formula unit (μ₀M = 0.393 T). The pairs that Se bridges at over 140° are Eu–Se–Eu at 6.89 Å (150°) and 6.96 Å (148°). The moments within atomic spheres, whose radii are about 0.4 of each atom's shortest bond and so grow with it, are Eu 6.85 μB.", "No state is clearly lower than this one, of those found from ten collinear starts. On the structure relaxed from parallel spins, rougher runs with fewer k-points give the states these energies in meV per Eu, by the share of Eu–Eu pairs that are opposed: none at 4.62 Å, none at 5.36 Å, none at 6.89 Å, none at 6.96 Å and all at 8.63 Å, −0.1; half at 4.62 Å, half at 5.36 Å, none at 6.89 Å, all at 6.96 Å and half at 8.63 Å, 0.0; parallel, 0; half at 4.62 Å, half at 5.36 Å, all at 6.89 Å, all at 6.96 Å and half at 8.63 Å, +0.2. With the full k-points, and relaxed only where that promised a gain, the best other state lies 0.1 meV per Eu lower. That is within these runs' error, and here parallel spins are shown. The list leaves out further states, from +0.3 up.", "Band gap (r²SCAN): 0.11 eV, from the top of the valence bands at Γ in the majority spin to the bottom of the conduction bands at the zone-boundary point k = (0.5, 0, 0) in the other. The least direct gap within one spin is 0.21 eV, at the zone-boundary point k = (0.5, 0, 0). But r²SCAN puts europium's filled 4f states too high, so the real gap may be much wider. Here k is in the reciprocal axes of the conventional cell."], "on_the_method": {"caveats": ["The least direct gap within one spin is 0.21 eV, at the zone-boundary point k = (0.5, 0, 0). But r²SCAN puts europium's filled 4f states too high, so the real gap may be much wider."]}}, "run_times": {"this_calculation": ["r²SCAN single point, 8 runs (14 atoms, spin-polarised): from 14 s (36 k-points, light settings) to 21 s (30 k-points, light settings) on 4 vCPUs (AMD EPYC), summing to 2.2 min.", "r²SCAN single point, 13 runs (spin-polarised): from 8 s (28 atoms, 15 k-points, light settings) to 37 s (14 atoms, 128 k-points) on 16 vCPUs, summing to 4.1 min.", "r²SCAN relaxation, 2 runs (14 atoms, spin-polarised): 17 s (24 k-points, 5 steps) and 25 s (54 k-points, 6 steps) on 16 vCPUs (AMD EPYC).", "r²SCAN single point with band energies, 3 runs (14 atoms, 96 k-points, spin-polarised): from 20 s (bands at 28 k-points) to 35 s (bands at 122 k-points) on 16 vCPUs, summing to 78 s.", "Together these used 1.8 vCPU-hours."]}}